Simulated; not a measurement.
{"formula": "Lu2Ti2O7", "space_group": "C2/m", "property": "large polarons", "method": {"name": "r²SCAN, by Fröhlich's model and Feynman's solution of it, from the band masses, the Born charges and the vibrations at Γ", "program": "dft", "known_error": "In our tests on six simple semiconductors and halides, the electrons' coupling lay within 20% of the value that follows from measurements in five (listed by Devreese, arXiv:cond-mat/0004497) and was half of it in CuCl (whose measured phonon we took from memory), and holes, edges of d or f bands and compounds of Pb, Bi or Po weren't tested."}, "notes": ["r²SCAN puts lutetium's filled 4f level too high, which may make the holes too heavy. In our tests on 66 wide-gap oxides of Lu, their conductivity mass in r²SCAN was typically 1.5 times that on HSE06's bands, and in 20 it was over twice that.", "Masses are in electron masses, at the polar phonons' energy from each band edge, and α is the Fröhlich coupling. The model leaves out short-range forces, which can trap a carrier whatever its α.", "Here k is in the reciprocal vectors of the cell that is given.", "The remaining notes are on the crystal's structure and ground state.", "In a wide-gap oxide of Ti, V, Nb, Ta, Mo or W, the gap in r²SCAN is typically 0 to 15% below the measured edge of absorption, by our tests."], "structure": {"cell": {"a": 6.604, "b": 9.221, "c": 5.217, "beta": 100.91}, "sites": [["Lu", "4g", 0, 0.3115, 0], ["Ti", "4i", 0.2488, 0, 0.3995], ["O", "2c", 0, 0, 0.5], ["O", "4i", 0.4271, 0, 0.7246], ["O", "8j", 0.2315, 0.1658, 0.2053]], "relaxed_in": "r²SCAN", "starting_structure": "a calculated one from the Alexandria database"}, "values": {"electron_frohlich_coupling": null, "electron_polaron_binding_meV": null, "electron_polaron_mass_m_e": null, "hole_frohlich_coupling": 3.09, "hole_polaron_binding_meV": 242, "hole_polaron_mass_m_e": 3.3, "mean_longitudinal_polar_phonon_meV": 75}, "ground_state": {"method": "r²SCAN", "program": "dft", "energy_above_hull_meV_per_atom": 21, "magnetic_order": "none"}, "notes_on_the_results": {"notes": ["ε∞ is 4.00 and ε₀ is 13.6, and 1/ε∞ − 1/ε₀, as a mean over directions, is 0.173. The longitudinal polar modes that screen most lie between 36 and 114 meV. One mean stands for them only roughly.", "Electrons, at a point near k = (0.39, 0, −0.17): the conductivity mass is 3.0, and α uses ⟨√m⟩² = 3.6. Summed over the polar modes, α is 4.51, and with a mean phonon of 75 meV the length √(ħ/2mω) is 3.8 Å. The polaron is bound by 362 meV, and its mass is 14. With the band's anisotropy, the coupling is taken to add to the polaron's mass as α = 5.34 would in a round band. By direction and band, the masses run from about 1.6 to 8.3 or more, so one mass stands for them only roughly. So heavy a carrier, with so short a length, may really be a small polaron, which this model doesn't describe. None of these numbers for the electrons counts as a value, since in r²SCAN another valley at the zone-boundary point k = (0, 1, 0), or a flat stretch of the band, lies within 0.05 eV of their edge, and the model leaves that out.", "Holes, at the zone-boundary point k = (0, 1, 0.5): the conductivity mass is 1.5, and α uses ⟨√m⟩² = 1.7. Summed over the polar modes, α is 3.09, and with a mean phonon of 75 meV the length √(ħ/2mω) is 5.5 Å. The polaron is bound by 242 meV, and its mass is 3.3. With the band's anisotropy, the coupling is taken to add to the polaron's mass as α = 3.61 would in a round band. By direction and band, the masses run from about 0.80 to 3.5 or more, so one mass stands for them only roughly. So heavy a carrier, with so short a length, may really be a small polaron, which this model doesn't describe. Another valley at the zone-boundary point k = (0, 1, 0), 0.05 eV further from the gap, is left out.", "The remaining notes are on the crystal's structure and ground state.", "The crystal lies 21 meV per atom above another structure of this formula, one built by analogy with a form of Tb₂Ti₂O₇, in space group P2_1."]}, "run_times": {"this_property": ["r²SCAN DFPT Γ-point phonons, permittivity and Born charges with their ground state (11 atoms, 64 k-points, further k-points of its own for the field's response): 17 s on 16 vCPUs (AMD EPYC).", "r²SCAN single point with band energies (11 atoms, 64 k-points, bands at 197 k-points): 9 s on 16 vCPUs (AMD EPYC).", "r²SCAN single point with band energies, 8 runs (11 atoms, 64 k-points): from 7 s (bands at 1 k-point) to 13 s (bands at 105 k-points) on 4 vCPUs (AMD EPYC), summing to 74 s.", "Together these used 12 vCPU-minutes."]}}